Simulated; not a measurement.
{"formula": "CeAgMnF6", "space_group": "P-31c", "property": "electric field gradients and quadrupole couplings", "method": {"name": "r²SCAN+U (U = 1 eV on Ce and 1.7 eV on Mn)", "program": "dft", "known_error": "In our tests on 74 crystals, none a known magnet or with a U, 83 quadrupole couplings lay typically 10% from the measured ones, but small ones can be far off, and in four salts with nearly degenerate d orbitals Fe's Mössbauer splittings were mostly 1.6 to 3 times too large."}, "notes": ["The gradients are for atoms at rest. Vzz is the tensor's principal value of largest size. A coupling is the size of eQVzz/h, for the isotope's tabulated quadrupole moment Q (Stone, IAEA, INDC(NDS)-0833, 2021).", "Spin–orbit coupling is left out, which can move the gradients at and beside Ce. In our tests it moved some heavy elements' by next to nothing, and Bi's in Bi₂Se₃ by over half.", "The gradients are those of the magnetic state, whose order, uneven filling of the orbitals or slight distortion can give a site a gradient or an asymmetry that the structure's symmetry forbids. Where it makes a site's atoms differ, the largest is given. An NQR line leaves out the hyperfine field of that order, which would split it.", "The remaining notes are on the crystal's structure and ground state.", "In our tests on five chlorides and bromides, the gap in r²SCAN with a U was up to 1.5 eV too narrow. We have tested no fluoride, whose gap may be several eV too narrow.", "r²SCAN+U can choose the wrong magnetic order, or give one to a crystal that really has none."], "caution": "Some of these results are doubtful; see the notes after them.", "values": {"sites": {"Ag": {"Vzz_1e21_V_per_m2": 4.37, "asymmetry": 0.0}, "Ce": {"Vzz_1e21_V_per_m2": null}, "Mn": {"Vzz_1e21_V_per_m2": 2.86, "asymmetry": 0.0, "Vzz_axis": "along c", "isotope": "55Mn", "quadrupole_coupling_size_MHz": 22.8, "highest_NQR_line_MHz": 6.84}, "F": {"Vzz_1e21_V_per_m2": -3.63, "asymmetry": 0.87}}}, "structure": {"cell": {"a": 6.061, "c": 8.954}, "sites": [["Ag", "2b", 0, 0, 0], ["Ce", "2c", "1/3", "2/3", 0.25], ["Mn", "2d", "2/3", "1/3", 0.25], ["F", "12i", 0.0244, 0.3713, 0.6303]], "relaxed_in": "r²SCAN+U (U = 1 eV on Ce and 1.7 eV on Mn)", "starting_structure": "a calculated one from the Alexandria database"}, "ground_state": {"method": "r²SCAN+U", "program": "dft", "energy_above_hull_meV_per_atom": 151, "magnetic_order": "ferromagnetic", "kind_of_order_is_decided_in_this_method": false}, "notes_on_the_results": {"notes": ["In 10²¹ V/m², Vzz comes out as +18.7 (asymmetry 0.00) at Ce. That isn't given as a value, since the f shell may be partly filled, and this calculation can't be relied on for which of its orbitals are filled.", "By Löwdin's projections, Mn's d orbitals hold 5.19 electrons, and dxy + dx²−y² − (dxz + dyz)/2 − dz² is +0.02, with z along the axis of Vzz. These counts move charge from anions to cations, so they compare only between sites with like neighbours, and to about 0.03 electron. A positive imbalance makes Vzz more positive, but uneven p orbitals, which aren't counted, often outweigh it.", "Where the asymmetry is near 1, Vzz's sign and axis say little.", "The remaining notes are on the crystal's structure and ground state.", "The magnetic order is undecided, since the lowest states are too close to rank with confidence.", "The gap depends on the order: in r²SCAN+U and on the same k-points, another state, with opposed spins and no net moment, has a gap that is 0.13 eV wider.", "The electrons with a U may settle in several states, and this is the lowest that a search found in this cell."]}, "run_times": {"this_property": ["r²SCAN+U single point with electric field gradients (18 atoms, 180 k-points, spin-polarised): 42 s on 16 vCPUs (Intel Xeon).", "r²SCAN+U single point (18 atoms, 180 k-points, spin-polarised): 39 s on 16 vCPUs (Intel Xeon).", "Together these used 22 vCPU-minutes."]}}